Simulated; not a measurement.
{"formula": "BaPd2Ga5", "space_group": "Immm", "property": "electric field gradients and quadrupole couplings", "method": {"name": "r²SCAN", "program": "dft", "known_error": "In our tests on 74 crystals, 83 quadrupole couplings of various elements lay typically 10% from the measured ones, and within 25% four times in five, though small ones can be far off."}, "notes": ["The gradients are for atoms at rest. Vzz is the tensor's principal value of largest size. A coupling is the size of eQVzz/h, for the isotope's tabulated quadrupole moment Q (Stone, IAEA, INDC(NDS)-0833, 2021). A site's number counts its element's sites in the structure's order."], "caution": "Some of these results are doubtful; see the notes after them.", "structure": {"cell": {"a": 4.248, "b": 7.213, "c": 10.318}, "sites": [["Ba", "2a", 0, 0, 0], ["Pd", "4j", 0.5, 0, 0.2681], ["Ga", "2d", 0.5, 0, 0.5], ["Ga", "8l", 0, 0.1891, 0.3472]], "relaxed_in": "r²SCAN", "starting_structure": "a calculated one from the Alexandria database"}, "values": {"sites": {"Ba": {"Vzz_1e21_V_per_m2": 8.03, "asymmetry": 0.07, "isotope": "137Ba", "quadrupole_coupling_size_MHz": 45.8, "highest_NQR_line_MHz": 22.9}, "Pd": {"Vzz_1e21_V_per_m2": null}, "Ga1": {"Vzz_1e21_V_per_m2": -13.1, "asymmetry": 0.06, "Vzz_axis": "along c (towards a neighbouring Pd)", "isotope": "69Ga", "quadrupole_coupling_size_MHz": 54.3, "highest_NQR_line_MHz": 27.2}, "Ga2": {"Vzz_1e21_V_per_m2": -5.8, "asymmetry": 0.71, "Vzz_axis": "along b (towards a neighbouring Ga)", "isotope": "69Ga", "quadrupole_coupling_size_MHz": 24.0, "highest_NQR_line_MHz": 13.0}}}, "ground_state": {"method": "r²SCAN", "program": "dft", "energy_above_hull_meV_per_atom": 36, "magnetic_order": "none"}, "notes_on_the_results": {"notes": ["In 10²¹ V/m², Vzz comes out as −0.67 (asymmetry 0.90) at Pd. That isn't given as a value, since it changes much with the k-points.", "By Löwdin's projections, Ga1's p orbital along the axis of Vzz holds 0.79 electrons, and the two across it 0.59 each on average; Ga2's p orbital along the axis of Vzz holds 0.75 electrons, and the two across it 0.65 each on average. These counts move charge from anions to cations, so they compare only between sites with like neighbours, and to about 0.03 electron. In our tests such counts followed large changes of a gradient, but not always those of about 10%.", "At Ba, a coarser mesh of k-points may change the gradient by up to a quarter, or by 0.04 × 10²¹ V/m² where it is small.", "Where the asymmetry is near 1, Vzz's sign and axis say little."]}, "run_times": {"this_property": ["r²SCAN single point with electric field gradients, 2 runs (8 atoms): 11 s (1,215 k-points) and 24 s (2,560 k-points) on 16 vCPUs (AMD EPYC).", "r²SCAN single point (8 atoms, 576 k-points): 22 s on 4 vCPUs (AMD EPYC).", "Together these used 11 vCPU-minutes."]}}